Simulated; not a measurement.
{"formula": "La4FeRu3As4O4", "space_group": "P-42m", "property": "magnetic ground state among collinear orders", "method": {"name": "r²SCAN", "program": "dft", "known_error": "On metals of V to Ni other than oxides and halides in our tests, it told rightly whether a magnet has a net moment or is an antiferromagnet in 82 of 96, made strong magnets' net moments 14% too large on average, and gave moments to 13 of 22 that have no magnetic order. Its competing phases and elements may have used any of our builds. Put on one zero, their energies agreed within 0.13 meV per atom in nine of ten, but about one magnetic run in fifty ended in another state."}, "notes": ["The moments are spins alone, and a site's is that within a sphere whose radius is about 0.4 of its atom's shortest bond.", "A label such as Ru1 counts that element's sites, in the structure's order.", "The polarisation is averaged over about 0.1 eV.", "Moments that are too large can reverse the polarisation's sign, as they do in iron.", "In our tests r²SCAN made most magnetic metals' net moments too large, a few by over half. A weak moment can be several times too large, and even a large one may not be real."], "caution": "Some of these results are doubtful; see the notes after them.", "values": {"magnetic_order": "ferromagnetic", "kind_of_order_is_decided_in_this_method": false, "net_moment_μB_per_formula_unit": 1.28, "magnetisation_T": 0.051, "site_moments_μB": {"Fe": 2.44, "Ru1": -0.26, "Ru2": -0.19, "As": -0.03}, "spin_polarisation_at_fermi_level_percent": 31, "list_of_orders": [{"order": "parallel spins", "energy_meV_per_magnetic_atom": 0}, {"order": "spins opposed in none of the Fe–Fe pairs at 5.78 Å and half at 8.70 Å", "energy_meV_per_magnetic_atom": 0.1}, {"order": "spins opposed in none of the Fe–Fe pairs at 5.78 Å and all at 8.70 Å", "energy_meV_per_magnetic_atom": 0.2}, {"order": "spins opposed in half of the Fe–Fe pairs at 5.78 Å and none at 8.70 Å", "energy_meV_per_magnetic_atom": 90}, {"order": "spins opposed in all of the Fe–Fe pairs at 5.78 Å and all at 8.70 Å", "energy_meV_per_magnetic_atom": 98}]}, "structure": {"cell": {"a": 5.779, "c": 8.699}, "sites": [["La", "4n", 0.2504, 0.2504, 0.3602], ["Fe", "1a", 0, 0, 0], ["Ru", "1d", 0.5, 0.5, 0], ["Ru", "2e", 0.5, 0, 0], ["As", "4n", 0.252, 0.252, 0.8494], ["O", "1b", 0.5, 0.5, 0.5], ["O", "1c", 0, 0, 0.5], ["O", "2f", 0.5, 0, 0.5]], "relaxed_in": "r²SCAN", "starting_structure": "a calculated one from the Materials Project"}, "ground_state": {"method": "r²SCAN", "program": "dft", "energy_above_hull_meV_per_atom": 29}, "notes_on_the_results": {"notes": ["By their coarse meshes of k-points, the list's energies can be several meV off.", "Another structure of this formula, one from the Materials Project in space group P-4m2, lies 8 meV per atom below the crystal.", "The magnetic order is undecided, since the lowest states are too close to rank with confidence. One of them has opposed spins and no net moment, and the values are for another. The opposed moments on Ru are too small to count in the order's name, and over 0.5 μB they would make it ferrimagnetic.", "No state is clearly lower than this one, of those found from eight collinear starts. The list's distances and energies, per Fe, are from rougher runs with fewer k-points, on the structure relaxed from parallel spins. With the full k-points, and relaxed only where that promised a gain, the best other state (spins opposed in none of the pairs at 5.78 Å and all at 8.70 Å) lies 0.2 meV per Fe lower. That is so slight that parallel spins are shown by convention. The list leaves out further states, from +91 up."]}}